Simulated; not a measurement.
{"formula": "BaMgInGe2", "space_group": "I-4m2", "property": "orbital make-up of the electronic states", "method": {"name": "r²SCAN, with Löwdin's projections of the states", "program": "our DFT code", "known_error": "In our tests on 61 crystals, our DFT code and VASP agreed within 0.05 eV on a centre and 1 point on a share nine times in ten, but another choice of orbitals often changes a share by 10 to 60% of itself, and typically moves a centre by 0.1 eV, or by 0.3 for an early metal's d and 0.7 for a metal's p."}, "notes": ["Our DFT code projects the states on free atoms' orbitals, made orthogonal by Löwdin's method, and our own script averages over energy, so counts and shares are approximate.", "A shell's centre is the mean energy of the middle 80% of its filled states, over all its element's atoms, and its marks are the means around their 10% and 90% points. Its count includes its share of the bonds, so a formally empty shell has one too.", "Energies are from the Fermi level, and states are counted down to −17 eV. A shell may have gaps between its marks, so its centre is a mean and needn't be a level. Weight in a distant band can pull a mark far out, and the centre too.", "Densities of states are of both spins, and are converged to about 5%, except beside narrow peaks and in dips. Those at the Fermi level are averaged over about 0.1 eV, so beside a steep edge they take in its tail.", "The rest of the states lies in shells that aren't named, such as most elements' outer s, or in no orbital, as between the atoms. Most metals' empty p shells aren't projected on, so their neighbours' counts and shares take in part of that weight.", "The empty d shell of Ba is projected on for the shares, and not for the counts.", "The d shell of Ba is wide enough to take in part of the neighbours' states, so its weight at the Fermi level can be too high.", "These states are calculated without spin–orbit coupling, which would split Ba 5p and In 5p."], "structure": {"cell": {"a": 4.552, "c": 12.348}, "sites": [["Ba", "2a", 0, 0, 0], ["Mg", "2c", 0, 0.5, 0.25], ["In", "2d", 0, 0.5, 0.75], ["Ge", "4e", 0, 0, 0.386]], "relaxed_in": "r²SCAN", "starting_structure": "a calculated one from the Alexandria database"}, "values": {"filled_shells": {"Ba 5p": {"electrons_per_atom": 6.0, "centre_eV": -13.83, "lower_mark_eV": -14.0, "upper_mark_eV": -13.2}, "In 5s": {"electrons_per_atom": 1.2, "centre_eV": -6.13, "lower_mark_eV": -9.6, "upper_mark_eV": -2.7}, "In 5p": {"electrons_per_atom": 2.3, "centre_eV": -3.7, "lower_mark_eV": -9.1, "upper_mark_eV": -0.7}, "Ge 4s": {"electrons_per_atom": 1.6, "centre_eV": -8.11, "lower_mark_eV": -9.8, "upper_mark_eV": -2.8}, "Ge 4p": {"electrons_per_atom": 3.4, "centre_eV": -2.47, "lower_mark_eV": -6.1, "upper_mark_eV": -0.6}}, "states_at_the_fermi_level_per_eV_per_atom": 0.34, "mean_states_per_eV_per_atom_in_ranges_from_the_fermi_level": {"−1.5 to 0 eV": 0.37, "−0.3 to 0 eV": 0.36, "0 to 0.3 eV": 0.31, "0 to 1.5 eV": 0.27}, "shares_at_the_fermi_level_percent": {"Ge 4p": 48, "Ba 5d": 20, "In 5p": 13, "Ge 4s": 8, "In 5s": 4, "the rest": 6}, "states_at_the_fermi_level_per_eV_per_atom_of_its_element": {"Ba 5d": 0.34, "In 5s": 0.071, "In 5p": 0.22, "Ge 4s": 0.071, "Ge 4p": 0.41}}, "ground_state": {"method": "r²SCAN", "program": "our DFT code", "energy_above_hull_meV_per_atom": 21, "magnetic_order": "none"}, "notes_on_the_results": {"notes": ["Within 1.5 eV of the Fermi level the density of states, per eV and atom and averaged over about 0.1 eV, is highest (0.57) at −0.40 eV. It stays above half of that from −1.03 to +0.23 eV. Within 1.5 eV of the Fermi level it is lowest (0.16) at +0.50 eV."]}, "run_times": {"this_property": ["Our DFT code, r²SCAN single point with density of states, 2 runs (5 atoms, 8×8×8 k-mesh, 15×15×15 k-mesh for the density of states): 48 to 57 s each on 4 vCPUs (AMD EPYC).", "Of these, the runs added for the analysis of the shells (methods run: r²SCAN) used 3.2 vCPU-minutes.", "Of these, the runs added for the analysis of the Fermi level (methods run: r²SCAN) used 3.8 vCPU-minutes.", "A calculation may also rest on runs that weren't added for it."]}}